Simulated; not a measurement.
{"formula": "HgIn4P4S", "space_group": "R3m", "property": "point defect", "of": {"defect": "Li on Hg's site"}, "method": {"name": "DD-RSH-CAM supercell at one k-point, with the atoms held where r²SCAN+rVV10 left them after a search in PBEsol, and corrected for its size", "program": "VASP 6.6.1, with our DFT code for the band gap and the permittivities, and pydefect 0.10.1 for the correction", "known_error": "Four deep acceptors' levels were 0.4 to 1.2 eV deeper than measured."}, "notes": ["Charges from +1 to −1 were calculated, in a supercell of 70 atoms whose images lie 11.0 Å apart. There, at one mean-value k-point, away from Γ, VASP relaxed eight defect structures with PBEsol, and then, with r²SCAN+rVV10, the best at each charge that the defect held. A relaxation stops, often at its first step in the second functional, once it is predicted to gain under 4 meV more in the first or 8 meV in the second, and that gain is counted. One that runs out of steps may have up to 50 meV left. The size correction (after Kumagai and Oba) uses a static permittivity of 13.1 to 15.1 by axis.", "Only the nearest neighbours are listed, so longer bonds may be left out.", "The remaining notes are on the crystal's structure and ground state.", "Without spin–orbit coupling, a narrow gap in r²SCAN+rVV10 of a compound of Sb, Te, Hg or Tl can be too wide as well as too narrow."], "caution": "Some of these results are doubtful; see the notes after them.", "structure": {"cell": {"a": 4.158, "c": 51.099}, "sites": [["Hg", "3a", 0, 0, 0], ["In", "3a", 0, 0, 0.1974], ["In", "3a", 0, 0, 0.3976], ["In", "3a", 0, 0, 0.5969], ["In", "3a", 0, 0, 0.7975], ["P", "3a", 0, 0, 0.0481], ["P", "3a", 0, 0, 0.2474], ["P", "3a", 0, 0, 0.4477], ["P", "3a", 0, 0, 0.8475], ["S", "3a", 0, 0, 0.6455]], "relaxed_in": "r²SCAN+rVV10", "starting_structure": "a calculated one, made by putting other elements into a structure from the Materials Project or the Crystallography Open Database and relaxing it with the learned potential PET-OMat"}, "values": {"host_band_gap_eV": 1.24, "stable_charges": [0, -1], "transition_levels": [{"charges": "0/-1", "above_valence_band_eV": null, "below_conduction_band_eV": null}]}, "ground_state": {"method": "r²SCAN+rVV10", "program": "our DFT code", "energy_above_hull_meV_per_atom": 26, "magnetic_order": "none"}, "notes_on_the_results": {"notes": ["VASP then ran DD-RSH-CAM on three of the defect's structures and on the perfect cell, with the atoms held. Those are the states that were stable in r²SCAN or might become so, and the hybrid hasn't tested any other charge. The valence-band top is the perfect cell's highest level, moved by r²SCAN's step from its k-point to the true top, and the gap of 1.2 eV is DD-RSH-CAM's by our DFT code. These values leave out spin–orbit coupling, which narrows the ground state's gap by 0.04 eV. DD-RSH-CAM's share of exact exchange falls from 100% at short range to 11% at long range, which is the inverse of the crystal's electronic permittivity, and is half way between at 0.4 Å.", "A carrier is widely spread in the hybrid. In so small a cell its exchange with itself and the size correction then make its level too deep, so that isn't settled. In our tests such acceptors came out 0.15 to 0.35 eV deeper than measured.", "As the Fermi level rises through the gap, the defect's charge goes from 0 to −1. (0/−1) isn't settled, and came out 0.18 eV above the valence-band top and 1.06 eV below the conduction-band bottom. No positive state was found to be stable in the gap (though the crossing (+1/0) lies only 0.05 eV inside the valence band).", "Counting from the valence-band top, the study from r²SCAN+rVV10's energies, in HSE06's gap of 1.2 eV, has (0/−1) shallow, about 0.035 eV from the valence-band top by a hydrogen-like model.", "At a charge of −1, it has 3 S at 2.45 Å and 1 P at 2.49 Å, where Hg had 1 P at 2.46 Å and 3 S at 2.63 Å, and lies 0.3 Å off the site. At a charge of 0, with one unpaired electron and 62% of the atoms' spin on seven P, it has 3 S at 2.45 Å and 1 P at 2.50 Å, where Hg had 1 P at 2.46 Å and 3 S at 2.63 Å, and lies 0.3 Å off the site.", "At a charge of 0 a carrier has a wide orbital, which in so small a cell gains up to 0.16 eV too much by exchange with itself, so it may be bound that much less."]}, "run_times": {"this_property": ["Our DFT code, r²SCAN DFPT permittivity and Born charges with their ground state (10 atoms, 196 k-points, further k-points of its own for the field's response): 1.8 min on 16 vCPUs (AMD EPYC).", "Our DFT code, RPA@r²SCAN dielectric matrix at one q-point with its ground state (10 atoms, 4 k-points, 1,064 empty bands, 150 eV screening cutoff): 19 s on 16 vCPUs (AMD EPYC).", "Our DFT code, DD-RSH-CAM single point (10 atoms, 100 k-points): 35 min on 16 vCPUs (AMD EPYC).", "Our DFT code, DD-RSH-CAM's screened stand-in single point with band energies (10 atoms, 100 k-points, bands at 1 k-point): 37 min on 16 vCPUs (AMD EPYC).", "Our DFT code, r²SCAN single point, 2 runs (10 atoms): 12 s (49 k-points) and 19 s (196 k-points) on 4 vCPUs (AMD EPYC).", "Our DFT code, r²SCAN single point with band energies, 2 runs (10 atoms, 121 k-points): 11 s (bands at 3 k-points) and 28 s (bands at 72 k-points) on 4 vCPUs (AMD EPYC).", "Our DFT code, HSE06 single point with band energies (10 atoms, 100 k-points, bands at 1 k-point): 29 min on 16 vCPUs (AMD EPYC).", "Our DFT code, r²SCAN single point with band energies (10 atoms, 100 k-points, bands at 4 k-points): 9 s on 4 vCPUs (AMD EPYC).", "Our DFT code, r²SCAN DFPT Γ-point phonons, permittivity and Born charges with their ground state (10 atoms, 121 k-points, 800-point k-mesh for the density and further k-points of its own for the field's response): 1.8 min on 16 vCPUs (AMD EPYC).", "pydefect, finite-size charge corrections, 12 runs: 2 to 4 s each on 4 vCPUs, summing to 36 s.", "Its runs, timed or not, include those on the perfect crystal, and the semilocal search for the defect's structures."]}}